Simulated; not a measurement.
{"formula": "RbFeU2S4", "space_group": "Cmcm", "property": "magnetic ground state among collinear orders", "method": {"name": "r²SCAN", "program": "dft", "known_error": "On compounds of Ce, Yb and the actinides in our tests, it told rightly whether a magnet has a net moment or is an antiferromagnet in 29 of 41, and gave moments to 30 of 43 that have no magnetic order. Its competing phases and elements may have used any of our builds. Put on one zero, their energies agreed within 0.13 meV per atom in nine of ten, but about one magnetic run in fifty ended in another state."}, "notes": ["The moments are spins alone, and a site's is that within a sphere whose radius is about 0.4 of its atom's shortest bond.", "A label such as S1 counts that element's sites, in the structure's order.", "The values with spin–orbit coupling rest on a further run, with no atom moved and the spins started along c. All the others leave it out. A small change in an actinide's spin doesn't show that the coupling matters little.", "The polarisation is averaged over about 0.1 eV.", "Moments that are too large can reverse the polarisation's sign, as they do in iron.", "A partly filled 5f shell has several states in r²SCAN, and a calculation can end in one that is up to 0.1 eV per atom above the lowest, with another gap and another ranking of the magnetic orders. In our tests, r²SCAN's volumes for metals with moments on uranium ran from 4% too small to 7% too large.", "The moments on uranium are the spins alone, without the orbital moment, which opposes the spin and is usually as large or larger. The real moments on uranium, and their order, may be quite different, and in many such metals they vanish.", "The fillings of the 5f orbitals in these states weren't compared, so some of the difference between them may not be a coupling of the spins.", "In our tests r²SCAN made most magnetic metals' net moments too large, a few by over half. A weak moment can be several times too large, and even a large one may not be real.", "Without a U, r²SCAN can turn an insulating sulfide or selenide with moments into a metal, as r²SCAN did GaV₄S₈ in our tests, though most such metals had no gap in HSE06 either.", "r²SCAN puts the magnetic metals Cr, Fe and Co too low in energy beside many of their compounds, so this crystal's energy above the hull may be too high."], "caution": "Some of these results are doubtful; see the notes after them.", "values": {"magnetic_order": "ferrimagnetic", "kind_of_order_is_decided_in_this_method": true, "net_moment_μB_per_formula_unit": 3.0, "magnetisation_T": 0.18, "site_moments_μB": {"Fe": -2.7, "U": 2.46, "S1": -0.05, "S2": -0.05, "S3": -0.05}, "spin_polarisation_at_fermi_level_percent": 94, "with_spin_orbit": {"sizes_of_spin_moments_μB": {"Fe": 2.74, "U": 2.3}, "net_spin_moment_μB_per_formula_unit": 2.68}, "without_it_on_the_same_k_points": {"sizes_of_spin_moments_μB": {"Fe": 2.7, "U": 2.46}, "net_spin_moment_μB_per_formula_unit": 3.0}, "list_of_orders": [{"order": "the ground state's order (spins opposed in all of the Fe–U pairs at 3.37 Å, none of the U–U pairs at 4.12 Å, all of the Fe–U pairs at 5.14 Å, none of the U–U pairs at 5.34 Å and none at 5.74 Å)", "energy_meV_per_magnetic_atom": -92}, {"order": "spins opposed in all of the Fe–U pairs at 3.37 Å, all of the U–U pairs at 4.12 Å, none of the Fe–U pairs at 5.14 Å, none of the U–U pairs at 5.34 Å and all at 5.74 Å", "energy_meV_per_magnetic_atom": -82}, {"order": "spins opposed in all of the Fe–U pairs at 3.37 Å, all of the U–U pairs at 4.12 Å, all of the Fe–U pairs at 5.14 Å, none of the U–U pairs at 5.34 Å and all at 5.74 Å", "energy_meV_per_magnetic_atom": -79}, {"order": "parallel spins", "energy_meV_per_magnetic_atom": 0}]}, "structure": {"cell": {"a": 3.964, "b": 14.186, "c": 13.7}, "sites": [["Rb", "4c", 0, 0.1048, 0.25], ["Fe", "4c", 0, 0.8368, 0.25], ["U", "8f", 0, 0.3663, 0.0586], ["S", "4a", 0, 0, 0], ["S", "4c", 0, 0.4274, 0.25], ["S", "8f", 0, 0.2605, 0.6136]], "relaxed_in": "r²SCAN", "starting_structure": "a calculated one from the Alexandria database"}, "ground_state": {"method": "r²SCAN", "program": "dft", "energy_above_hull_meV_per_atom": 72}, "notes_on_the_results": {"notes": ["By their coarse meshes of k-points, the list's energies can be several meV off.", "Spins are opposed in all of the Fe–U pairs at 3.31 Å and in none of the Fe–Fe pairs at 3.96 Å. The pairs that S bridges at over 140° are Fe–S–U at 5.12 Å (176°), all opposed; and U–S–U at 5.24 Å (143°) and 5.72 Å (180°), all parallel.", "This is the lowest state found from 21 collinear starts. The list's distances and energies, per Fe or U atom, are from rougher runs with fewer k-points, on the structure relaxed from parallel spins. With the two compared states relaxed and with the full k-points, this state lies 97 meV per Fe or U atom below parallel spins. The list leaves out further states, from −69 up.", "The minority spin has a gap of 1.47 eV, with the Fermi level within 0.05 eV of its upper edge. DFT can miss strong correlation in the 5f bands of uranium, so the real states at the Fermi level may be quite different."]}}